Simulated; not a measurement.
{"title": "On GaF₃(01-12) at its fivefold site, one Ga atom takes 1 SCH₃ in exchange for the surface's halide", "sort": "ligand exchange", "process": "A model of a step in thermal atomic layer etching. Materials and reagents are varied systematically, so this pair needn't be a known or workable etch.", "surface": "GaF₃(01-12) at its fivefold site. The reacting atom is one of the top Ga atoms, chosen for its low coordination. It starts with 5 F as neighbours, of which no F is terminal.", "notation": "Each energy is that of its equation's right side less the left, so it's negative where energy is released. What isn't in square brackets is a gas.", "series": [{"series": "On fluorides and fluorinated surfaces, a metal atom takes 1 SCH₃ in exchange for the surface's halide", "what_changes": "the surface", "here": "GaF₃(01-12) at its fivefold site"}, {"series": "On GaF₃(01-12) at its fivefold site, one Ga atom takes 1 of an anionic ligand in exchange for the surface's halide", "what_changes": "the ligand", "here": "SCH₃"}, {"series": "On GaF₃(01-12) at its fivefold site, one Ga atom takes one SCH₃ after another", "what_changes": "their number", "here": 1}], "method": {"slab": "The slab was cut from the crystal, at r²SCAN+rVV10's lattice, as a stoichiometric and nonpolar one whose ending the learned potential PET-MAD chose. Both its sides were relaxed in r²SCAN+rVV10 before its lowest atoms were held. For this record DFT relaxed all but the 56 held atoms of the slab's 192 (Ga₄₈F₁₄₄), in a periodic cell of 14.21 by 14.21 Å at 86° (2.01 nm²) that is 30 Å high.", "dft": "Plane-wave PAW DFT in our DFT code, with a cutoff of 570 eV (around which the plane waves fade out), the Γ point alone, Gaussian smearing of 0.02 eV and a dipole correction. Each gas is one molecule in a box, at the same cutoff. Structures were converged on r²SCAN+rVV10's own forces, to 0.03 eV/Å unless a doubt says otherwise, by our optimiser, in which a learned potential only chooses the next point. Each energy is then a single point with a search for lower electronic states, magnetic ones included. The values in HSE06-D3(BJ), rev-vdW-DF2, RPBE and ωB97M-V are such single points on r²SCAN+rVV10's structures, and not those methods' own minima or saddles. RPBE has no dispersion term, so can put a state that dispersion binds, as it does a large adsorbed molecule, far too high.", "search": "Each changed surface was searched with the potential PET-MAD-S 1.6, learned from r²SCAN without spin, with D3(BJ) added, in 192 to 480 relaxations from random starts, short hot dynamics, ligands placed anew and hops of anions. Only forms in which every ligand is whole and bonded to the reacting atom, and no other metal atom has moved by over 1.6 Å, were counted. Those counts include a deeper search, from new starts and with more moves of anions, for the surface without its Ga atom and 3 F. The vacancy was also searched without the limit on moves. More starts were then made from these states' forms and their relatives' (with other ligands, or more or fewer, on this slab or a like one), and most were first relaxed and ranked with a second learned potential. Such a start led DFT to the given form of [the surface with 1 SCH₃ on its Ga atom and 1 F fewer] and [the surface without its Ga atom and 3 F, with its other metal atoms free to change sites]. This record's counts and times leave out that ranking, and the starts that weren't kept. Molecules' shapes and spins were searched with the learned potential OrbMol-v2. DFT relaxed the lowest one or few of each, and its own lowest is given. A lower form may exist.", "crystal": "The bulk crystal is GaF₃ in the space group R-3c, relaxed in r²SCAN+rVV10, with a 5×5×5 mesh of k-points."}, "known_errors": ["This sort missed our check against the temperatures at which chlorosilanes and TiCl₄ begin to etch fluoride powders, which tests only an order. Over 17 cases, the energy of an atom's whole removal from one flat face in r²SCAN+rVV10 put 28 of 38 like pairs (74%) in the measured order, where the mark was 75% and chance gives 50%. Those cases rest on seven slabs, and no other ligand or sort of surface was tested.", "A search with twice the effort and another seed led DFT to a form of one of the changed surfaces over 0.1 eV lower in 11 of 46 repeated cases (by up to 1.33 eV). Those repeats were made without any deeper search. On halides, slabs with 1.5 to 2.1 times the atoms changed 12 cases' energies by 0.076 eV on average (2.1% of their mean size), and by at most 0.22. VASP, on the same structures and where it found the same total moments, changed 26 cases' energies by 0.035 eV on average (1.3% of their mean size), and by at most 0.18. A finer k-mesh changed 24 cases' energies by 0.007 eV on average (0.2% of their mean size), and by at most 0.08.", "With two or more ligands on the atom, one search alone can miss a far lower form. ", "Molecules and crystals passed our check of the changes between like cases, against measured or tabulated enthalpies, which include the vibrations that these energies lack. r²SCAN+rVV10's mean errors, with their shares of the enthalpies' mean size, were 0.17 eV (5%) for 19 sublimations of halides, 0.10 eV (9%) for 13 gaseous dimers and adducts, 0.31 eV (33%) for 9 gas reactions that each exchange two to four F for Cl (half of it from InF₃ alone) and 0.33 eV (35%) for 4 reactions that form gaseous acetylacetonates. In the first two groups its values mostly lie above the enthalpies. On r²SCAN+rVV10's structures the four shares were 4, 8, 50 and 52% in HSE06-D3(BJ); 11, 10, 39 and 46% in rev-vdW-DF2; 43, 42, 41 and 53% in RPBE; 4, 5, 35 and 24% in ωB97M-V.", "Energies are electronic ones, extrapolated to no smearing, with no zero-point, thermal or entropy terms and no spin–orbit coupling. They hold for this slab and coverage, and the slab's size wasn't varied for this case.", "These are differences between minima. No barrier was calculated, nor any decomposition of the ligands, and each gas is the one written molecule, though some would condense or form larger ones."], "values": [{"quantity": "energy to take up the last ligand from its acid", "definition": "[the starting surface] + CH₃SH → [the surface with 1 SCH₃ on its Ga atom and 1 F fewer] + HF", "eV": {"r²SCAN+rVV10": -0.38, "HSE06-D3(BJ)": -0.45, "rev-vdW-DF2": -0.46, "RPBE": 0.03, "ωB97M-V": -0.37}, "agreement": "The 4 methods with dispersion agree on the sign, and span 0.09 eV, or 24% of r²SCAN+rVV10's value."}, {"quantity": "energy for the atom to leave with its ligands", "definition": "[the surface with 1 SCH₃ on its Ga atom and 1 F fewer] → [the surface without its Ga atom and 3 F] + GaF₂(SCH₃)", "eV": {"r²SCAN+rVV10": 4.84, "HSE06-D3(BJ)": 4.33, "rev-vdW-DF2": 3.87, "RPBE": 1.97, "ωB97M-V": 4.63}, "agreement": "The 4 methods with dispersion agree on the sign, and span 0.97 eV, or 20% of r²SCAN+rVV10's value. RPBE, without dispersion, has the same sign as r²SCAN+rVV10."}, {"quantity": "energy for the atom to leave as its plain halide", "definition": "[the starting surface] → [the surface without its Ga atom and 3 F] + GaF₃", "eV": {"r²SCAN+rVV10": 4.76, "HSE06-D3(BJ)": 4.23, "rev-vdW-DF2": 3.73, "RPBE": 2.28, "ωB97M-V": 4.55}, "agreement": "The 4 methods with dispersion agree on the sign, and span 1.03 eV, or 22% of r²SCAN+rVV10's value. RPBE, without dispersion, has the same sign as r²SCAN+rVV10."}, {"quantity": "energy of the whole removal from this site", "definition": "[the starting surface] + CH₃SH → [the surface without its Ga atom and 3 F] + GaF₂(SCH₃) + HF", "eV": {"r²SCAN+rVV10": 4.45, "HSE06-D3(BJ)": 3.88, "rev-vdW-DF2": 3.41, "RPBE": 2.01, "ωB97M-V": 4.26}, "agreement": "The 4 methods with dispersion agree on the sign, and span 1.04 eV, or 23% of r²SCAN+rVV10's value. RPBE, without dispersion, has the same sign as r²SCAN+rVV10."}, {"quantity": "energy of the vacancy's healing", "definition": "[the surface without its Ga atom and 3 F] → [the surface without its Ga atom and 3 F, with its other metal atoms free to change sites]", "eV": {"r²SCAN+rVV10": -1.06, "HSE06-D3(BJ)": -1.05, "rev-vdW-DF2": -1.06, "RPBE": -1.36, "ωB97M-V": -1.1}, "agreement": "The 4 methods with dispersion agree on the sign, and span 0.05 eV, or 5% of r²SCAN+rVV10's value. RPBE, without dispersion, has the same sign as r²SCAN+rVV10."}, {"quantity": "energy of the whole removal from the bulk crystal", "definition": "[one Ga atom's share of the bulk crystal] + CH₃SH → GaF₂(SCH₃) + HF", "eV": {"r²SCAN+rVV10": 2.62, "HSE06-D3(BJ)": 2.18, "rev-vdW-DF2": 1.89, "RPBE": 0.86, "ωB97M-V": 2.47}, "agreement": "The 4 methods with dispersion agree on the sign, and span 0.73 eV, or 28% of r²SCAN+rVV10's value. RPBE, without dispersion, has the same sign as r²SCAN+rVV10."}], "notes": ["The energies of leaving and removal are to the vacancy at the atom's own site. Adding the energy of healing gives them once its neighbours have moved."], "states": {"about": "All of these are r²SCAN+rVV10's, unless a key names another method. An atom's number is its place in the cell, and a bonded neighbour is any atom within about 1.3 times the sum of the covalent radii. A slab's gap and edges are those of the whole thin slab at its k-points, surface states and underside included, so they aren't the material's own. Where a molecule has no bound empty level, its LUMO is a state of its box. The dipole is the whole cell's, and is positive where its positive end is on top. Numbers differ from state to state. Positions are those of the reacting atom, its ligands and their bonded neighbours, or of the atoms around a vacancy, with the vacuum along +z.", "each": [{"state": "the starting surface", "formula": "Ga₄₈F₁₄₄", "bonded_neighbours_Å": {"Ga44": "F173 1.83, F96 1.84, F172 1.84, F171 1.85, F175 1.85"}, "bonds_that_tie_it_to_the_surface_Å": {"Ga44": [1.83, 1.84, 1.84, 1.85, 1.85]}, "bader_charges_e": {"Ga44": 2.23}, "gap_eV": {"r²SCAN+rVV10": 4.49, "HSE06-D3(BJ)": 6.03}, "band_edges_from_the_vacuum_eV": {"r²SCAN+rVV10": {"highest_filled": -10.25, "lowest_empty": -5.76}, "HSE06-D3(BJ)": {"highest_filled": -11.43, "lowest_empty": -5.4}}, "dipole_e_Å": 0.0, "positions_Å": "Ga44 1.17 7.77 14.68; F96 -0.48 7.32 15.37; F171 2.97 8.10 14.45; F172 1.01 9.45 15.44; F173 0.60 8.18 12.99; F175 1.55 5.98 14.48"}, {"state": "the surface with 1 SCH₃ on its Ga atom and 1 F fewer", "formula": "Ga₄₈CH₃SF₁₄₃", "other_starts_relaxed_by_dft_lie_higher_by_eV": [0.12, 0.12, 0.21, 0.28], "bonded_neighbours_Å": {"Ga44": "F172 1.89, F96 1.90, F175 1.91, F173 1.94, F171 1.94, S192 2.45"}, "bonds_that_tie_it_to_the_surface_Å": {"Ga44": [1.89, 1.9, 1.91, 1.94, 1.94]}, "ligands'_bonds_to_metal_atoms_Å": ["SCH₃: S192–Ga44 2.45, S192–Ga46 2.34"], "rise_from_its_starting_place_Å": 0.2, "bader_charges_e": {"Ga44": 2.08, "S192": -0.42, "sum over the ligands": -0.25}, "gap_eV": {"r²SCAN+rVV10": 3.32, "HSE06-D3(BJ)": 4.29}, "band_edges_from_the_vacuum_eV": {"r²SCAN+rVV10": {"highest_filled": -8.41, "lowest_empty": -5.08}, "HSE06-D3(BJ)": {"highest_filled": -9.01, "lowest_empty": -4.72}}, "dipole_e_Å": 0.8, "positions_Å": "Ga44 1.38 7.80 14.88; Ga46 4.58 7.72 15.00; F96 -0.40 7.35 15.38; F171 3.03 8.30 13.99; F172 0.90 9.59 15.30; F173 0.67 8.07 13.10; F175 1.66 5.96 14.44; S192 3.00 8.00 16.71; C193 3.06 6.56 17.81; H194 2.75 5.65 17.30; H195 4.07 6.47 18.20; H196 2.37 6.78 18.62"}, {"state": "CH₃SH", "formula": "CH₄S", "bonded_neighbours_Å": {"H1": "S2 1.34"}, "bader_charges_e": {"H1": -0.06, "S2": 0.02}}, {"state": "HF", "formula": "HF", "bonded_neighbours_Å": {"H1": "F2 0.92"}, "bader_charges_e": {"H1": 0.72, "F2": -0.72}}, {"state": "the surface without its Ga atom and 3 F", "formula": "Ga₄₇F₁₄₁", "other_starts_relaxed_by_dft_lie_higher_by_eV": [0.08, 0.1, 0.12, 0.19], "bonded_neighbours_Å": {"F170": "Ga40 1.77", "F172": "Ga44 1.72", "F95": "Ga15 1.73", "Ga47": "F180 1.72, F158 1.84, F173 1.89, F166 1.92, F76 1.93", "Ga44": "F172 1.72, F168 1.85, F169 1.89, F98 1.91, F171 1.92", "Ga45": "F179 1.72, F140 1.83, F127 1.86, F148 1.94, F167 1.97", "Ga31": "F174 1.86, F138 1.87, F141 1.90, F139 1.91, F137 1.92, F140 1.94"}, "gap_eV": {"r²SCAN+rVV10": 4.33, "HSE06-D3(BJ)": 5.87}, "dipole_e_Å": 0.64, "positions_Å": "Ga31 8.52 7.81 14.83; Ga44 1.09 4.17 14.93; Ga45 5.00 7.67 15.12; Ga47 1.45 11.27 14.92; F95 12.64 7.85 16.36; F170 0.66 8.26 12.97; F172 1.39 5.84 15.25"}, {"state": "GaF₂(SCH₃)", "formula": "GaCH₃SF₂", "bonded_neighbours_Å": {"Ga1": "F2 1.73, F3 1.74, S4 2.14"}, "bader_charges_e": {"Ga1": 1.73, "F2": -0.71, "F3": -0.72, "S4": -0.4}, "homo_lumo_gap_eV": {"r²SCAN+rVV10": 4.74, "HSE06-D3(BJ)": 5.53}, "positions_Å": "Ga1 8.11 8.17 7.85; F2 8.39 8.59 6.19; F3 7.01 6.84 8.06; S4 8.98 9.15 9.54; C5 8.22 8.15 10.88; H6 8.57 7.13 10.84; H7 8.55 8.62 11.81; H8 7.14 8.18 10.82"}, {"state": "GaF₃", "formula": "GaF₃", "bonded_neighbours_Å": {"Ga1": "F4 1.72, F2 1.72, F3 1.72"}, "bader_charges_e": {"Ga1": 2.07, "F4": -0.69}}, {"state": "the surface without its Ga atom and 3 F, with its other metal atoms free to change sites", "formula": "Ga₄₇F₁₄₁", "other_starts_relaxed_by_dft_lie_higher_by_eV": [0.74, 0.94, 0.95, 1.15, 1.26], "bonded_neighbours_Å": {"F172": "Ga45 1.95, Ga44 1.96", "Ga45": "F95 1.85, F170 1.86, F169 1.90, F172 1.95, F97 1.98, F96 1.99", "F169": "Ga45 1.90, Ga47 1.97", "F170": "Ga45 1.86, Ga40 1.89", "F95": "Ga45 1.85, Ga15 1.92", "Ga15": "F174 1.71, F179 1.89, F99 1.90, F177 1.91, F95 1.92", "Ga31": "F139 1.72, F138 1.84, F137 1.90, F166 1.91, F127 2.01", "Ga16": "F102 1.85, F101 1.87, F100 1.89, F177 1.90, F99 1.91, F98 1.93"}, "gap_eV": {"r²SCAN+rVV10": 4.44, "HSE06-D3(BJ)": 5.98}, "dipole_e_Å": 0.3}]}, "run_times": ["r²SCAN+rVV10 relaxation in our DFT code, with the learned potential PET-MAD choosing the steps, 17 runs (188 to 196 atoms): 59 to 387 s each on 16 vCPUs (AMD EPYC, AMD EPYC 9755, Intel Xeon).", "r²SCAN+rVV10 single point in our DFT code, with a search for lower electronic states, 17 runs (188 to 196 atoms): 98 to 468 s each on 16 vCPUs (AMD EPYC, AMD EPYC 9755).", "search for low forms with the learned potential PET-MAD and D3(BJ), 5 runs (188 to 196 atoms): 2,524 to 4,671 s each on 16 vCPUs (AMD EPYC, Intel Xeon).", "search for low forms with the learned potential PET-MAD and D3(BJ) (192 atoms): 2,441 s on 32 vCPUs (Intel Xeon).", "rev-vdW-DF2 single point in our DFT code, with a search for lower electronic states, 4 runs (188 to 196 atoms): 71 to 292 s each on 16 vCPUs (AMD EPYC, AMD EPYC 9755).", "RPBE single point in our DFT code, with a search for lower electronic states, 4 runs (188 to 196 atoms): 50 to 222 s each on 16 vCPUs (AMD EPYC, AMD EPYC 9755).", "HSE06-D3(BJ) single point in our DFT code, with a search for lower electronic states, 2 runs (188 to 192 atoms): 20 to 21 s each on one H200.", "ωB97M-V single point in our DFT code, with a search for lower electronic states (192 atoms): 58 s on one H200.", "HSE06-D3(BJ) single point in our DFT code, with a search for lower electronic states, 2 runs (188 to 196 atoms): 21 to 25 s each on one H100.", "ωB97M-V single point in our DFT code, with a search for lower electronic states, 3 runs (188 to 196 atoms): 59 to 69 s each on one H100.", "search for a molecule's low forms with the learned potential OrbMol-v2, 4 runs (2 to 8 atoms): 11 to 24 s each on 8 vCPUs (AMD EPYC).", "r²SCAN+rVV10 relaxation of a molecule in our DFT code, with the learned potential OrbMol-v2 choosing the steps, 4 runs (2 to 8 atoms): 12 to 27 s each on 16 vCPUs (AMD EPYC).", "r²SCAN+rVV10 single point of a molecule in our DFT code, with a search for lower electronic states, 4 runs (2 to 8 atoms): 29 to 64 s each on 8 vCPUs (AMD EPYC).", "rev-vdW-DF2 single point of a molecule in our DFT code, with a search for lower electronic states, 4 runs (2 to 8 atoms): 18 to 40 s each on 8 vCPUs (AMD EPYC).", "RPBE single point of a molecule in our DFT code, with a search for lower electronic states, 4 runs (2 to 8 atoms): 9 to 27 s each on 8 vCPUs (AMD EPYC).", "HSE06-D3(BJ) single point of a molecule in our DFT code, with a search for lower electronic states, 3 runs (2 to 6 atoms): 19 to 25 s each on 8 vCPUs (AMD EPYC).", "ωB97M-V single point of a molecule in our DFT code, with a search for lower electronic states, 3 runs (2 to 6 atoms): 61 to 85 s each on 8 vCPUs (AMD EPYC).", "HSE06-D3(BJ) single point of a molecule in our DFT code, with a search for lower electronic states (8 atoms): 11 s on one H100.", "ωB97M-V single point of a molecule in our DFT code, with a search for lower electronic states (8 atoms): 21 s on one H100.", "r²SCAN+rVV10 single point of the bulk crystal in our DFT code, with a search for lower electronic states (8 atoms): 5 s on 16 vCPUs (AMD EPYC).", "rev-vdW-DF2 single point of the bulk crystal in our DFT code, with a search for lower electronic states (8 atoms): 5 s on 16 vCPUs (AMD EPYC).", "RPBE single point of the bulk crystal in our DFT code, with a search for lower electronic states (8 atoms): 4 s on 16 vCPUs (AMD EPYC).", "HSE06-D3(BJ) single point of the bulk crystal in our DFT code, with a search for lower electronic states (8 atoms): 56 s on 16 vCPUs (AMD EPYC).", "ωB97M-V single point of the bulk crystal in our DFT code, with a search for lower electronic states (8 atoms): 18 s on one H200."]}